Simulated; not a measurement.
{"formula": "Cr5Si3", "space_group": "I4/mcm", "property": "relaxed structure and ground state", "method": {"name": "rev-vdW-DF2", "program": "VASP 6.6.1", "in_general": "The crystal is relaxed with density functional theory in VASP, a plane-wave PAW code, using rev-vdW-DF2, a nonlocal van der Waals functional, with spin. DFT starts from a learned potential's guess (PET-MAD or PET-OMat) where that lies near the starting structure, and from the starting structure too where the guess goes far. A few collinear magnetic orders are tried wherever a moment survives, and the relaxation keeps the starting symmetry unless such an order lowers it. All this is at 0 K, for perfectly ordered crystals, without zero-point energy, spin–orbit coupling or a Hubbard U. VASP gives the energies, forces and stresses, and our own optimiser moves the atoms and the cell, with the stress corrected for the finite cutoff."}, "values": {"volume_Å3_per_atom": 11.64, "density_g_per_cm3": 6.14, "formation_energy_eV_per_atom": -0.283, "band_gap_eV": 0.0, "magnetic_order": "none"}, "structure": {"cell": {"a": 9.04, "c": 4.559}, "sites": [["Cr", "4b", 0, 0.5, 0.25], ["Cr", "16k", 0.0762, 0.2287, 0], ["Si", "4a", 0, 0, 0.25], ["Si", "8h", 0.1674, 0.6674, 0]], "relaxed_in": "rev-vdW-DF2", "starting_structure": "a measured one from the Crystallography Open Database", "before_relaxation": {"space_group": "I4/mcm", "cell": {"a": 9.17, "c": 4.636}, "sites": [["Cr", "4b", 0, 0.5, 0.25], ["Cr", "16k", 0.075, 0.224, 0], ["Si", "4a", 0, 0, 0.25], ["Si", "8h", 0.165, 0.665, 0]]}}, "measured": ["Measured at an unlisted temperature: a = 9.170 Å and c = 4.636 Å (Dauben et al., Journal of Physical Chemistry 60, 443, 1956; COD 1527284). The relaxed volume is 4.4% smaller. In the measured cell, the relaxed fractional coordinates put every atom within 0.05 Å of its measured place."], "notes_on_the_results": {"notes": ["Relaxed Cr₅Si₃: space group I4/mcm, 16 atoms in the primitive cell, 11.64 Å³ per atom, 6.14 g/cm³", "Neighbours: Cr1 has 10 Cr (2 at 2.28 and 8 at 2.79 Å) and 4 Si at 2.42 Å. Cr2 has 6 Si at 2.38 to 2.60 Å and 9 Cr at 2.49 to 3.08 Å. Si1 has 2 Si at 2.28 Å and 8 Cr at 2.46 Å. Si2 has 10 Cr at 2.38 to 2.60 Å.", "Formation energy: −0.283 eV per atom, from antiferromagnetic bcc Cr (space group Im-3m) and Si (space group Fd-3m).", "Magnetism: no moments. No lower state came from starting with parallel or opposed spins.", "Band gap (rev-vdW-DF2): none, so it is a metal. The density of states at the Fermi level, averaged over about 0.1 eV, is 0.87 per eV per atom."]}, "run_times": {"this_calculation": ["VASP, rev-vdW-DF2 single point, 27 runs: from 46 s (16 atoms, 160 k-points, light settings) to 21 min (32 atoms, 80 k-points, spin-polarised, light settings) on 32 vCPUs, summing to 3.0 h.", "The learned potential PET-OMat, finite-difference Hessian to precondition DFT's relaxation, 6 runs (16 atoms): 7 to 16 s each on 4 vCPUs (AMD EPYC), summing to 68 s.", "VASP, rev-vdW-DF2 relaxation, 6 runs (16 atoms, 160 k-points): from 3.5 min (3 steps) to 25 min (spin-polarised, 6 steps) on 32 vCPUs, summing to 91 min.", "VASP, rev-vdW-DF2 single point with band energies (16 atoms, 320 k-points, bands at 82 k-points): 3.8 min on 32 vCPUs (AMD EPYC).", "Together these used 148 vCPU-hours."]}}